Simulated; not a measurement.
{"formula": "InCl3", "space_group": "C2/m", "property": "electric field gradients and quadrupole couplings", "method": {"name": "r²SCAN+rVV10", "program": "dft", "known_error": "In our tests on 74 crystals, 83 quadrupole couplings of various elements lay typically 10% from the measured ones, and within 25% four times in five, though small ones can be far off."}, "notes": ["The gradients are for atoms at rest. Vzz is the tensor's principal value of largest size. A coupling is the size of eQVzz/h, for the isotope's tabulated quadrupole moment Q (Stone, IAEA, INDC(NDS)-0833, 2021). A site's number counts its element's sites in the structure's order.", "Spin–orbit coupling is left out, which can move the gradients at and beside In. In our tests it moved some heavy elements' by next to nothing, and Bi's in Bi₂Se₃ by over half.", "The remaining notes are on the crystal's structure and ground state.", "The gap of a halide in r²SCAN+rVV10 is typically 25 to 35% too narrow, by our tests."], "structure": {"cell": {"a": 6.413, "b": 11.092, "c": 6.277, "beta": 109.52}, "sites": [["In", "4g", 0, 0.1664, 0], ["Cl", "4i", 0.2269, 0, 0.2457], ["Cl", "8j", 0.2458, 0.1751, 0.758]], "relaxed_in": "r²SCAN+rVV10", "starting_structure": "a calculated one from the Materials Cloud three-dimensional crystals database, as copied in the data set Massive Atomic Diversity"}, "values": {"sites": {"In": {"Vzz_1e21_V_per_m2": 0.96, "asymmetry": 0.08, "isotope": "115In", "quadrupole_coupling_size_MHz": 18.0, "highest_NQR_line_MHz": 2.99}, "Cl1": {"Vzz_1e21_V_per_m2": -12.9, "asymmetry": 0.42, "Vzz_axis": "at 90° to its shortest bond (to In)", "isotope": "35Cl", "quadrupole_coupling_size_MHz": 25.4, "highest_NQR_line_MHz": 13.1}, "Cl2": {"Vzz_1e21_V_per_m2": -12.8, "asymmetry": 0.44, "Vzz_axis": "at 90° to its shortest bond (to In)", "isotope": "35Cl", "quadrupole_coupling_size_MHz": 25.3, "highest_NQR_line_MHz": 13.0}}}, "ground_state": {"method": "r²SCAN+rVV10", "program": "dft", "energy_above_hull_meV_per_atom": 0, "magnetic_order": "none"}, "notes_on_the_results": {"notes": ["By Löwdin's projections, Cl1's p orbital along the axis of Vzz holds 1.94 electrons, and the two across it 1.72 each on average; Cl2's p orbital along the axis of Vzz holds 1.94 electrons, and the two across it 1.72 each on average. These counts move charge from anions to cations, so they compare only between sites with like neighbours, and to about 0.03 electron. In our tests such counts followed large changes of a gradient, but not always those of about 10%."]}, "run_times": {"this_property": ["r²SCAN+rVV10 single point with electric field gradients (8 atoms, 192 k-points): 12 s on 4 vCPUs (AMD EPYC).", "r²SCAN+rVV10 single point (8 atoms, 192 k-points): 12 s on 4 vCPUs (AMD EPYC).", "Together these used 96 vCPU-seconds."]}}